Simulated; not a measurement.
{"formula": "CsNdTe2", "space_group": "R-3m", "property": "infrared spectrum", "method": {"name": "r²SCAN+rVV10, from the harmonic vibrations at Γ and the Born charges, with the response to a field in r²SCAN", "program": "our DFT code", "known_error": "In our tests of r²SCAN on 200 measured infrared and Raman lines of 41 crystals, half of the frequencies were within 1.6% and nine in ten within 7%, soft ones worst, but no intensity was compared with a measurement; none of those tests used our PAW files with 4f in the core."}, "notes": ["By symmetry, the optical modes are A1g + Eg, seen in Raman spectra alone; and 2A2u + 2Eu, seen in infrared spectra alone.", "Only a few kinds of bond are examined in naming a mode's motion, so it may also stretch others.", "The lines are at their harmonic, transverse frequencies. Stability away from Γ wasn't calculated. Intensities are areas, averaged over directions and for a mole of the formula as it's written. A relative one has the largest as 100, and is null where symmetry forbids the line. Brackets give the direction of the field that is absorbed. Only the main shares of the kinetic energy are given.", "The values leave out spin–orbit coupling.", "The remaining notes are on the crystal's structure and ground state.", "Nd is calculated as trivalent, with its 4f electrons held in the core, so their moment and levels are left out. Its PAW file is pslibrary's, regenerated with an added f projector that was set by agreement with VASP.", "The gap in r²SCAN+rVV10 is typically 20 to 30% too narrow, by our tests.", "With spin–orbit coupling a gap in r²SCAN+rVV10 is usually too narrow, so it needn't be nearer the real one than the gap without.", "The ground state's values with spin–orbit coupling are our DFT code's without it, plus the changes that VASP finds in r²SCAN, since our DFT code can't add it with our PAW files that hold 4f electrons in the core."], "caution": "The crystal's structure or ground state is in some doubt; see the notes after the results.", "values": {"infrared_active_lines": 4, "strongest_line_cm-1": 102, "its_intensity_km_per_mol": 548, "total_intensity_km_per_mol": 663, "highest_polar_longitudinal_frequency_cm-1": 160, "lines": [{"frequency_cm-1": 54, "symmetry": "Eu (⊥ c)", "relative_intensity": 0, "raman_active": false, "kinetic_energy": "Cs 74%, Nd 16%"}, {"frequency_cm-1": 82, "symmetry": "A2u (∥ c)", "relative_intensity": 10, "raman_active": false, "kinetic_energy": "Cs 74%, Te 21%"}, {"frequency_cm-1": 92, "symmetry": "Eg", "relative_intensity": null, "raman_active": true, "kinetic_energy": "Te 100%"}, {"frequency_cm-1": 102, "symmetry": "Eu (⊥ c)", "relative_intensity": 100, "raman_active": false, "kinetic_energy": "Nd 56%, Te 42%", "motion": "stretches Nd–Te"}, {"frequency_cm-1": 116, "symmetry": "A1g", "relative_intensity": null, "raman_active": true, "kinetic_energy": "Te 100%"}, {"frequency_cm-1": 146, "symmetry": "A2u (∥ c)", "relative_intensity": 10, "raman_active": false, "kinetic_energy": "Nd 68%, Te 31%", "motion": "stretches Nd–Te"}]}, "structure": {"cell": {"a": 4.624, "c": 26.644}, "sites": [["Cs", "3a", 0, 0, 0], ["Nd", "3b", 0, 0, 0.5], ["Te", "6c", 0, 0, 0.2324]], "relaxed_in": "r²SCAN+rVV10", "starting_structure": "a measured one from the Crystallography Open Database"}, "ground_state": {"method": "r²SCAN+rVV10", "program": "our DFT code", "energy_above_hull_meV_per_atom": 0, "magnetic_order_without_4f_moments": "none"}, "notes_on_the_results": {"notes": ["The Born charges, as means over directions and each element's atoms, are 1.40 for Cs, 3.68 for Nd and −2.54 for Te. A line's dipole needn't follow from the mean Born charges, since their principal values run from 1.04 to 2.12 for Cs, from 1.79 to 4.62 for Nd and from −2.83 to −1.96 for Te.", "The remaining notes are on the crystal's structure and ground state.", "The ground state's band edges weren't searched for again with spin–orbit coupling, so its gap with that may be too wide."]}, "run_times": {"this_property": ["Our DFT code, r²SCAN+rVV10 finite-difference Γ-point phonons with their ground state (4 atoms, 100 k-points): 41 s on 16 vCPUs (AMD EPYC).", "Our DFT code, r²SCAN DFPT permittivity and Born charges with their ground state (4 atoms, 100 k-points, 240-point k-mesh for the field's response in a reduced basis, 1,920-point k-mesh for the sum of the electric susceptibility): 4.1 min on 4 vCPUs (AMD EPYC).", "Together these used 27 vCPU-minutes."]}}